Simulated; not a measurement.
{"material": "amorphous SiO₂/largely crystalline HfO₂ with an oxide layer of 50% Ca and 50% Ga", "family": "dipole layers between amorphous silica and largely crystalline hafnia", "design": {"dopant": "Ca", "codopant": "Ga", "share": 50}, "added_cations_1e14_per_cm2": {"Ca": 3.63, "Ga": 3.63}, "method": "Learned potentials made this structure. NEP89 quenched the two films, and PET-MAD relaxed them, and then, with every mass set to 25 u, melted the middle of the stack at 5000 K, held it at 3200 K for 4.5 ps, cooled it to 1400 K in 9 ps and then to 100 K, and relaxed it. r²SCAN at 500 eV (PAW, Γ point, dipole correction) then relaxed it for up to 12 steps, towards 0.12 eV/Å. Atoms tagged 0 stayed where the potentials put them, and those tagged 2 moved as one body. The undoped stacks' and crystalline oxides' values were calculated beforehand in the DFT code, with the same PAW files. A threshold shift is the vacuum step of a blank, which is the same stack with a layer of HfO₂, less this stack's.", "check_against_measurements": "This method missed its check: for six elements, differences between mean shifts were 0.32 V off, where 0.25 was allowed and predicting no change gives 0.44. That supports a large change's direction, and not its size. The other quantities are unchecked. No measured shift was compared for Ca. No measured shift was compared for Ga.", "limits": "There is no silicon channel, gate metal or fixed charge, and the layer was put at the interface by hand. The potentials have no explicit long-range electrostatics. PET-MAD's energies favour large dipoles more than r²SCAN's do, so it probably exaggerates differences between layers. The slab's free faces can set its gap. The melt's height is fixed by an assumed volume for each oxide, which the added thickness mostly repeats.", "note": "This is one small glass. Its step scatters from glass to glass by 0.6 to 1.2 V, depending on the layer, so only the mean of many is a prediction. A state's shares are as the DFT code divides it among the atoms, and another division would give other shares.", "zero_of_the_shifts": "The blank only adds HfO₂ to HfO₂, which should shift nothing, yet its vacuum step lies 0.26 ± 0.05 V from that of the stack with no layer, for an unknown cause. So the zero of these shifts is unsure by about that much, and those from the blank were mostly more negative than the measured ones.", "threshold_shift_of_all_cells_V": {"mean": -0.454, "standard_error": 0.081, "cells": 127, "mean_from_the_stack_with_no_layer": -0.193}, "r2SCAN": {"vacuum_step_hafnia_less_silica_eV": -0.396, "slab_gap_eV": 4.245, "highest_filled_state_shares": {"O": 0.95, "Si": 0.01, "Hf": 0.03, "Ga": 0.01, "Ca": 0.0}, "lowest_empty_state_shares": {"O": 0.62, "Si": 0.11, "Hf": 0.13, "Ga": 0.07, "Ca": 0.07}, "threshold_shift_V": -1.249, "largest_force_left_eV_per_angstrom": 0.926, "dopants": {"Ca": {"effective_coordination_number": 4.55, "oxygen_bond_angstrom": 2.313, "share_of_its_oxygens_on_Si": 0.53, "share_of_its_oxygens_on_Hf": 0.47}, "Ga": {"effective_coordination_number": 4.15, "oxygen_bond_angstrom": 1.862, "share_of_its_oxygens_on_Si": 0.35, "share_of_its_oxygens_on_Hf": 0.76}}, "Si_O_Si_bridges": 42, "oxygens_on_one_Si": 12, "O_O_bonds": 0}, "structure_from_the_learned_potentials": {"cell_angstrom": [10.5, 10.5, 29.0], "elements": "O O O O O O Si Si Si O O O Si O Si Si Si Si O O O O O Si O O O Si O O Si O O O Si O O O Si O O Si O O O O O Si Si O Si O O O O O Si O O Si O Si O Si Si Si O O Si O O O O Hf Hf O Hf Hf O O Hf O O O Hf O O O O O O O Hf O Hf O O O O O Hf Hf O O O Hf Hf Hf O Hf O Hf O O O Hf O Hf O O O O O Hf O O O O O Hf O O Hf O Hf O O O Hf O O Hf Hf O Ga O Ca O Ga Ga O O O O O Ca Ca O O O Ca Ga", "tags": "110011000000110100011000011101011011011011000001000010111000010101010111122221121222212121222121212221222112111121121212212111122212111111112212111111111111111111", "positions_angstrom": [[3.049, 5.243, 13.703], [3.623, 5.878, 11.192], [2.245, 6.961, 6.245], [9.739, 0.756, 5.458], [0.257, 1.382, 11.103], [7.285, 10.312, 13.226], [4.377, 3.445, 7.026], [8.325, 4.834, 6.806], [2.793, 5.748, 7.173], [3.972, 4.904, 6.394], [1.731, 2.239, 9.096], [9.006, 8.667, 5.786], [7.88, 9.563, 11.898], [4.058, 9.52, 12.946], [6.05, 4.673, 9.034], [0.113, 2.802, 15.019], [5.438, 9.182, 6.862], [8.047, 7.608, 6.583], [8.058, 1.578, 7.229], [2.405, 2.969, 11.623], [3.843, 8.288, 10.474], [2.16, 9.079, 7.995], [0.265, 2.458, 7.035], [9.608, 6.411, 8.817], [4.755, 3.789, 8.586], [6.572, 4.031, 10.392], [1.121, 5.775, 11.862], [0.398, 10.307, 11.335], [3.973, 8.956, 6.187], [9.122, 5.628, 12.644], [6.451, 1.424, 7.107], [7.254, 4.338, 13.782], [2.374, 7.663, 12.871], [10.213, 9.863, 7.665], [10.192, 5.233, 11.464], [0.018, 3.829, 10.713], [1.187, 9.284, 5.588], [5.599, 6.224, 9.574], [2.945, 8.779, 13.935], [9.506, 5.06, 7.919], [9.358, 6.085, 10.348], [2.563, 6.14, 12.434], [5.422, 9.258, 8.506], [1.712, 4.614, 7.645], [3.032, 2.526, 6.912], [6.487, 8.022, 6.456], [5.645, 2.652, 6.394], [4.084, 6.784, 9.897], [9.346, 2.083, 6.369], [3.34, 6.514, 8.486], [2.411, 8.58, 6.46], [6.914, 4.845, 7.653], [7.49, 8.042, 11.815], [8.411, 7.38, 8.192], [0.293, 9.374, 10.054], [9.538, 9.853, 12.09], [1.145, 2.637, 10.642], [0.404, 7.352, 8.589], [8.251, 6.157, 5.87], [1.647, 2.975, 7.667], [6.047, 0.08, 6.303], [3.577, 9.625, 11.399], [5.942, 1.275, 8.64], [8.768, 4.776, 14.022], [10.173, 9.781, 6.044], [5.85, 10.422, 9.588], [8.738, 3.546, 5.885], [4.553, 0.235, 10.609], [0.667, 8.96, 8.609], [0.888, 0.693, 16.9], [2.04, 10.137, 11.562], [9.207, 1.56, 19.072], [2.287, 9.163, 19.918], [2.18, 4.183, 22.01], [9.177, 4.176, 22.016], [0.428, 0.041, 21.718], [0.433, 6.766, 23.111], [7.494, 7.81, 19.247], [5.672, 9.156, 19.799], [7.431, 5.292, 21.731], [0.358, 2.734, 19.465], [7.431, 0.042, 21.725], [5.682, 5.622, 23.542], [0.412, 2.763, 21.527], [3.929, 1.513, 23.111], [0.472, 4.316, 18.254], [2.178, 0.373, 23.528], [6.647, 7.843, 14.94], [5.677, 2.811, 23.495], [0.74, 8.879, 17.909], [2.188, 8.066, 23.474], [3.947, 8.015, 21.522], [0.424, 1.514, 23.11], [5.777, 6.604, 19.665], [3.938, 6.768, 23.11], [2.204, 6.612, 19.349], [9.184, 8.063, 23.488], [9.236, 9.565, 15.627], [2.184, 5.626, 23.534], [2.172, 2.813, 23.477], [5.684, 9.428, 22.006], [0.464, 7.743, 19.432], [9.18, 0.368, 23.536], [3.933, 0.042, 21.716], [5.688, 8.064, 23.486], [7.53, 2.621, 19.467], [5.557, 10.379, 17.958], [5.683, 4.177, 22.018], [3.877, 1.172, 17.846], [3.875, 2.544, 19.353], [2.254, 3.861, 19.93], [5.657, 5.158, 18.238], [5.675, 0.368, 23.533], [2.003, 5.694, 16.559], [1.937, 1.422, 19.442], [7.427, 1.514, 23.118], [5.669, 3.856, 19.872], [9.179, 9.427, 22.008], [9.777, 3.318, 16.322], [9.186, 5.621, 23.54], [3.937, 2.764, 21.529], [9.092, 3.98, 19.909], [3.935, 5.29, 21.726], [2.212, 10.378, 18.141], [5.524, 5.091, 15.921], [7.372, 3.796, 17.805], [9.434, 6.598, 18.776], [9.171, 2.811, 23.493], [7.425, 2.761, 21.532], [2.182, 9.432, 22.002], [9.165, 8.978, 19.869], [0.43, 5.289, 21.725], [3.992, 7.802, 19.358], [5.961, 1.378, 19.236], [9.132, 4.879, 17.529], [7.302, 6.348, 17.598], [3.9, 9.172, 17.84], [7.271, 9.151, 17.766], [3.66, 6.129, 15.766], [4.322, 6.625, 17.64], [0.427, 8.014, 21.525], [7.436, 6.768, 23.117], [7.359, 9.654, 15.082], [7.437, 8.012, 21.527], [6.961, 6.317, 15.753], [8.72, 5.615, 15.474], [6.005, 2.872, 15.005], [1.739, 2.935, 14.911], [2.811, 3.283, 13.52], [0.349, 10.437, 15.281], [7.17, 10.289, 10.512], [6.29, 0.529, 16.119], [4.524, 2.756, 13.386], [1.777, 9.704, 14.461], [10.052, 3.831, 13.865], [9.376, 10.183, 17.839], [7.029, 5.975, 11.714], [10.138, 1.373, 14.464], [3.685, 7.953, 15.089], [3.87, 4.038, 17.992], [4.786, 2.662, 11.177], [2.2, 5.06, 18.297]]}, "structure_after_r2SCAN": {"cell_angstrom": [10.5, 10.5, 29.0], "elements": "O O O O O O Si Si Si O O O Si O Si Si Si Si O O O O O Si O O O Si O O Si O O O Si O O O Si O O Si O O O O O Si Si O Si O O O O O Si O O Si O Si O Si Si Si O O Si O O O O Hf Hf O Hf Hf O O Hf O O O Hf O O O O O O O Hf O Hf O O O O O Hf Hf O O O Hf Hf Hf O Hf O Hf O O O Hf O Hf O O O O O Hf O O O O O Hf O O Hf O Hf O O O Hf O O Hf Hf O Ga O Ca O Ga Ga O O O O O Ca Ca O O O Ca Ga", "tags": "110011000000110100011000011101011011011011000001000010111000010101010111122221121222212121222121212221222112111121121212212111122212111111112212111111111111111111", "positions_angstrom": [[3.262, 4.691, 13.402], [3.554, 5.653, 11.034], [2.245, 6.961, 6.245], [9.739, 0.756, 5.458], [0.374, 1.245, 11.133], [7.367, 9.846, 13.231], [4.377, 3.445, 7.026], [8.325, 4.834, 6.806], [2.793, 5.748, 7.173], [3.972, 4.904, 6.394], [1.731, 2.239, 9.096], [9.006, 8.667, 5.786], [7.94, 9.406, 11.74], [4.247, 9.154, 12.999], [6.05, 4.673, 9.034], [0.547, 1.807, 14.392], [5.438, 9.182, 6.862], [8.047, 7.608, 6.583], [8.058, 1.578, 7.229], [2.535, 2.797, 11.462], [3.885, 8.155, 10.538], [2.16, 9.079, 7.995], [0.265, 2.458, 7.035], [9.608, 6.411, 8.817], [4.755, 3.789, 8.586], [6.621, 4.023, 10.361], [1.077, 5.517, 11.966], [0.52, 10.194, 11.487], [3.973, 8.956, 6.187], [9.104, 4.803, 12.484], [6.451, 1.424, 7.107], [7.746, 2.768, 13.378], [2.535, 7.232, 12.973], [10.213, 9.863, 7.665], [10.225, 4.968, 11.341], [0.102, 3.682, 10.479], [1.187, 9.284, 5.588], [5.609, 6.203, 9.562], [3.422, 8.121, 14.008], [9.506, 5.06, 7.919], [9.458, 6.019, 10.364], [2.602, 5.749, 12.361], [5.422, 9.258, 8.506], [1.712, 4.614, 7.645], [3.032, 2.526, 6.912], [6.487, 8.022, 6.456], [5.645, 2.652, 6.394], [4.084, 6.69, 9.895], [9.346, 2.083, 6.369], [3.34, 6.514, 8.486], [2.411, 8.58, 6.46], [6.914, 4.845, 7.653], [7.582, 7.884, 11.556], [8.411, 7.38, 8.192], [0.562, 9.417, 10.069], [9.552, 9.654, 11.91], [1.198, 2.496, 10.609], [0.404, 7.352, 8.589], [8.251, 6.157, 5.87], [1.647, 2.975, 7.667], [6.047, 0.08, 6.303], [3.669, 9.451, 11.508], [5.942, 1.275, 8.64], [9.064, 3.569, 13.608], [10.173, 9.781, 6.044], [5.851, 10.386, 9.588], [8.738, 3.546, 5.885], [4.583, 0.092, 10.658], [0.667, 8.96, 8.609], [1.037, -0.273, 16.849], [2.151, 9.908, 11.794], [9.494, 0.045, 18.689], [2.656, 7.705, 19.3], [2.583, 2.691, 21.395], [9.58, 2.684, 21.401], [0.831, -1.451, 21.103], [0.836, 5.274, 22.496], [7.736, 6.453, 18.708], [6.131, 7.699, 19.19], [7.834, 3.8, 21.116], [0.801, 1.1, 18.722], [7.834, -1.45, 21.11], [6.086, 4.13, 22.927], [0.816, 1.271, 20.912], [4.332, 0.021, 22.496], [0.945, 2.692, 17.495], [2.581, -1.119, 22.913], [7.19, 6.552, 14.234], [6.08, 1.319, 22.881], [1.092, 7.589, 17.29], [2.591, 6.574, 22.859], [4.35, 6.523, 20.908], [0.828, 0.022, 22.495], [6.156, 5.135, 19.213], [4.341, 5.276, 22.496], [2.616, 5.156, 18.784], [9.587, 6.571, 22.873], [9.609, 8.76, 15.106], [2.587, 4.134, 22.919], [2.575, 1.321, 22.862], [6.087, 7.936, 21.392], [0.894, 6.33, 18.786], [9.583, -1.124, 22.921], [4.336, -1.45, 21.101], [6.091, 6.572, 22.871], [7.885, 1.2, 18.87], [5.882, 9.012, 17.437], [6.086, 2.685, 21.404], [4.236, -0.192, 17.221], [4.271, 1.14, 18.766], [2.62, 2.393, 19.289], [6.064, 3.755, 17.703], [6.078, -1.124, 22.919], [2.53, 4.592, 16.091], [2.462, -0.081, 19.011], [7.83, 0.022, 22.503], [6.061, 2.417, 19.29], [9.582, 7.935, 21.394], [10.005, 1.938, 15.605], [9.589, 4.129, 22.925], [4.34, 1.272, 20.915], [9.504, 2.54, 19.178], [4.338, 3.798, 21.111], [2.602, 8.988, 17.571], [5.916, 4.028, 15.337], [7.701, 2.404, 17.218], [10.109, 5.087, 18.02], [9.574, 1.319, 22.879], [7.828, 1.269, 20.918], [2.585, 7.94, 21.388], [9.522, 7.438, 19.246], [0.833, 3.797, 21.11], [4.332, 6.362, 18.828], [6.283, -0.054, 18.746], [9.556, 3.407, 17.058], [7.713, 5.018, 17.179], [4.273, 7.792, 17.354], [7.601, 7.762, 17.051], [4.164, 5.16, 15.317], [4.844, 5.347, 17.183], [0.83, 6.522, 20.91], [7.839, 5.276, 22.503], [7.7, 8.454, 14.711], [7.84, 6.52, 20.913], [7.42, 5.147, 15.342], [9.077, 4.338, 15.085], [6.376, 1.35, 14.307], [2.104, 2.1, 14.587], [3.093, 2.743, 13.25], [0.753, 9.623, 15.088], [7.184, 10.26, 10.486], [6.594, -0.75, 15.694], [4.744, 2.131, 12.995], [2.452, 8.869, 15.058], [10.5, 2.901, 13.297], [9.682, 8.772, 17.412], [7.147, 5.86, 11.851], [10.977, 0.305, 13.744], [4.384, 7.065, 14.722], [4.292, 2.683, 17.41], [4.892, 2.548, 10.872], [2.581, 3.606, 17.675]]}, "run_times": ["melt and quench of 2 cells with the learned potential PET-MAD, 64 runs (162 atoms): 1,924 to 5,153 s each on 4 vCPUs (AMD EPYC, Intel Xeon).", "r²SCAN relaxation, 127 runs (162 atoms): 104 to 951 s each on 16 vCPUs (AMD EPYC, Intel Xeon).", "HSE06 single point, 4 runs (162 atoms): 453 to 1,264 s each on 16 vCPUs (AMD EPYC, Intel Xeon)."]}